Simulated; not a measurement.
{"formula": "Tl3NbO4", "space_group": "Imm2", "property": "effective masses", "method": {"name": "r²SCAN without spin–orbit coupling or phonons, as the bare bands' conductivity masses, averaged over each edge's carriers at 300 K", "program": "The DFT code and BoltzTraP2 26.3.1", "known_error": "In our tests against HSE06 with spin–orbit coupling, r²SCAN's mean masses were 8% off for the electrons of 12 semiconductors and 13% off for the holes of nine, which were mostly too light."}, "notes": ["A carrier's mass is the harmonic mean over directions.", "The distance to the next band is the least at one k-point, among the states within 0.1 eV of the edge.", "Spin–orbit coupling on its heavy atoms can change the masses markedly.", "Coordinates of k are in the reciprocal axes of the conventional cell.", "The remaining notes are on the crystal's structure and ground state.", "The gap in r²SCAN is typically 20 to 30% too narrow, by our tests.", "With spin–orbit coupling a gap in r²SCAN is usually too narrow, so it needn't be nearer the real one than the gap without."], "values": {"electron_mass_mₑ": 0.76, "electron_masses_by_direction_mₑ": {"along a": 0.54, "along b": 0.56, "along c": 3.4}, "electron_density_of_states_mass_mₑ": 2.1, "effective_density_of_conduction_states_at_300_K_per_cm3": 7.9e+19, "conduction_bottom_at": "near k = (0.71, 0, 0.14)", "distance_to_the_next_conduction_band_eV": 1.15, "hole_mass_mₑ": 1.1, "hole_masses_by_direction_mₑ": {"along b": 0.73, "along a": 1.4, "along c": 1.5}, "hole_density_of_states_mass_mₑ": 1.8, "effective_density_of_valence_states_at_300_K_per_cm3": 5.9e+19, "valence_top_at": "zone-boundary point k = (0.5, 0.5, 0)", "distance_to_the_next_valence_band_eV": 0.92}, "structure": {"cell": {"a": 6.18, "b": 8.409, "c": 6.594}, "sites": [["Tl", "2a", 0, 0, 0], ["Tl", "4d", 0, 0.2308, 0.4632], ["Nb", "2b", 0, 0.5, 0.9524], ["O", "4c", 0.2437, 0, 0.3023], ["O", "4d", 0, 0.3197, 0.1105]], "relaxed_in": "r²SCAN", "starting_structure": "a calculated one, made by putting other elements into a structure from the Materials Project or the Crystallography Open Database and relaxing it with the learned potential PET-OMat"}, "ground_state": {"method": "r²SCAN", "program": "dft", "energy_above_hull_meV_per_atom": 0, "magnetic_order": "none"}, "run_times": {"this_property": ["r²SCAN single point with band energies, 2 runs (8 atoms, 4×4×4 k-mesh): 6 s (bands at 1 k-point) and 10 s (bands at 64 k-points) on 4 vCPUs (Intel Xeon).", "r²SCAN single point with band energies, 4 runs (8 atoms, 4×4×4 k-mesh): from 7 s to 15 s (both of those: bands at 320 k-points) on 16 vCPUs, summing to 42 s.", "BoltzTraP2, band interpolation and Boltzmann transport (8 atoms, 2 bands, 568 irreducible k-points): 4 s on 4 vCPUs (AMD EPYC).", "Together these used 13 vCPU-minutes."]}}